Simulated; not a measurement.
{"film": "amorphous Ga–Zn oxide (Ga:Zn = 1:1)", "defect": "one added H", "method": "Plane-wave PAW DFT in VASP 6.6.1, with the potentials In_d, Ga_d_GW, Zn, O and H, at 450 eV, in a periodic amorphous cell of about 72 metal atoms, made self-consistent at the one k-point (¼, ¼, ¼). Each run begins with a rough one in PBEsol, which in a charged cell gives a BRMIX warning, as it starts from neutral atoms. Every run is a single point at a structure that r²SCAN relaxed in our DFT code, in a cell that a learned potential had quenched. A defect's structure is a minimum from a search about one site. It needn't be the lowest there, nor its charge the stable one. The cell has one defect for about 100 O, and a uniform background cancels any charge. Its O are matched to the perfect film's by the least movement, which also names any vacant site, and a distance from the defect is from the nearest of that site and its H. r²SCAN and LAK are meta-GGAs, and HSE06 is a screened hybrid. A quadrupole coupling, as NMR sees it, is C_Q = eQV_zz/h, where V_zz is the largest principal value in size of the electric field gradient at the nucleus, with the atoms at rest and no spin. η is that tensor's asymmetry, from 0 to 1, and near 1 the sign of C_Q means little. Q is 2.85783 for ²H, −25.58 for ¹⁷O, 772 for ¹¹⁵In, 107 for ⁷¹Ga and 122 for ⁶⁷Zn, in mb (Pyykkö, Mol. Phys. 116, 1328, 2018), the last good to 8%. The cores are frozen, so their polarisation is left out. The atoms described are any H, any hydroxyl's O, the nearest metal to any H on metal and, where electrons are trapped, the nearby metal or pair of metals whose spheres gain most s electrons in r²SCAN. Beside an H, those must also match the metals that hold the electrons in our DFT code. If that leaves no O or no metal, the most changed one is added, which is that within 4 Å whose 1s level the defect moves most, up or down. In, Ga and Zn count as bonded to O within 2.65, 2.35 and 2.5 Å, and to H within 2.45, 2.2 and 2.25, and H to O within 1.3.", "film's_making": "The film is modelled by 8 cubic, periodic and stoichiometric cells of 162 atoms, with no surface and no hydrogen of their own. A learned potential cooled each from a melt, at 10 K/ps from 1,900 to 700 K, at no pressure. r²SCAN relaxed the cells to zero pressure, though a cube keeps a shear stress of about 1 GPa, and aged them: it put a vacancy (neutral, and +2) or a proton at each O, or a hydride beside each metal atom, relaxed, undid that and relaxed again, and kept any form that was over 0.04 eV lower with no O–O or metal–metal bond. A wider search can still find lower ones. A sputtered or ALD film isn't made so, and its structure may differ.", "known_errors": "Against PySCF's r²SCAN with all electrons in 11 small molecules, the gradients at In, Ga and Zn were on average 10 to 12% too small with the usual potentials, and 2 to 4% with semicore ones, which free the next s and p shells. With either they were about 4% too small at O, and 3% too large at H. In four cells of amorphous InGaZnO₄, semicore potentials raised In's by 10%, Ga's by 9% and Zn's by 4%. No value here is corrected for that. In five defects' cells with the usual potentials, a cutoff of 600 eV or four k-points moved an element's in r²SCAN by under 1% on average. No larger cell was tried, and no second code has repeated a film.", "lab_check": "Against seven measured couplings of Zn, Ga and O in crystalline oxides and hydroxides, r²SCAN's median miss was 20%, which misses our bar of 15%, LAK's 20% and HSE06's 18%. r²SCAN's were 20 to 26% too small at three Ga, 43% at the one Zn, and up to 17% too large at three O. With semicore potentials, which we tried afterwards, its median miss was 18%. We found none at In or H, or in a film.", "series": "Quadrupole couplings: added H atoms in amorphous Ga–Zn oxide (Ga:Zn = 1:1)", "cell": {"name": "cell 4, site 148", "atoms_with_no_defect": "Ga36 Zn36 O90", "side_Å": 12.64, "film's_density_g/cm³": 5.17}, "charge": "−1", "hydrogen_is": "a hydroxyl", "atoms_within_4_Å_of_the_defect_or_described_below,_by_their_numbers_in_this_cell,_xyz_in_Å": "H 162: 0.00 0.00 0.00; O 151: -0.25 -0.64 0.70; O 148: 0.34 1.59 -0.80; Zn 71: 1.03 -0.29 2.05; Zn 57: -1.90 0.13 1.46; O 108: 1.76 -0.76 -1.48; Ga 21: 1.10 0.76 -2.27; Zn 67: 0.83 -2.45 -1.20; O 145: 2.60 0.63 1.18; Ga 10: -1.03 2.74 -0.26; Zn 51: 1.85 2.26 0.43; O 91: -1.86 2.19 1.43; O 115: -3.19 -0.59 0.16; O 116: -0.91 -2.39 -2.05; Zn 56: -2.55 -1.87 -1.03; Zn 60: 3.29 -0.42 -0.35; O 88: -2.48 2.10 -1.32; O 114: -0.04 0.37 -3.66; O 155: 0.36 3.53 0.99; Ga 5: -1.11 -1.10 -3.46; Zn 41: -3.57 0.54 -1.40; O 87: 1.30 -3.78 0.13; Ga 28: 1.35 0.18 4.30", "about_this_form": ["Its H is bonded as at charge +1, and metals nearby trap the two further electrons. Except in Ga-rich films with no In, such forms nearly always lie over their site's form at +1 in HSE06, even with the Fermi level at the conduction edge.", "The film doesn't go back once this defect is undone, so its changes include a lasting rearrangement."], "nuclei": [{"nucleus": "²H of atom 162", "is": "a hydroxyl's H", "neighbours_(and_how_many_O_each_metal_has)": "nearest O at 0.984 and 1.81 Å; its O has Zn at 1.89 Å (2 O), Zn at 1.97 Å (4 O)", "C_Q_MHz": {"r²SCAN": 0.238, "LAK": 0.237, "HSE06": 0.239}, "η": {"r²SCAN": 0.03, "LAK": 0.03, "HSE06": 0.03}}, {"nucleus": "¹⁷O of atom 151", "is": "a hydroxyl's O", "neighbours_(and_how_many_O_each_metal_has)": "Zn at 1.89 Å (2 O), Zn at 1.97 Å (4 O); H at 0.984 Å", "from_the_defect_Å": 0.98, "in_the_perfect_film": "Ga at 1.86 Å (4 O), Zn at 1.86 Å (4 O), Zn at 1.93 Å (4 O)", "moved_from_there_Å": 1.54, "in_the_perfect_film_in_r²SCAN": {"C_Q_MHz": 4.8, "η": 0.73}, "C_Q_MHz": {"r²SCAN": -4.65, "LAK": -4.93, "HSE06": -4.73}, "η": {"r²SCAN": 0.28, "LAK": 0.23, "HSE06": 0.28}}, {"nucleus": "⁶⁷Zn of atom 71", "is": "a metal with a share of the trapped electrons", "neighbours": "O at 1.89 and 2.01 Å; nearest metal Ga at 2.32 Å", "from_the_defect_Å": 2.31, "in_the_perfect_film": "O at 1.86, 1.97, 1.99 and 2.12 Å; nearest metal Zn at 2.77 Å", "moved_from_there_Å": 1.45, "s_electrons_gained_in_r²SCAN": 0.13, "in_the_perfect_film_in_r²SCAN": {"C_Q_MHz": -27.6, "η": 0.84}, "C_Q_MHz": {"r²SCAN": 47.3, "LAK": 47.8, "HSE06": 48.3}, "η": {"r²SCAN": 0.67, "LAK": 0.66, "HSE06": 0.71}}, {"nucleus": "⁷¹Ga of atom 28", "is": "a metal with a share of the trapped electrons", "neighbours": "O at 1.87, 1.90 and 1.92 Å; nearest metal Zn at 2.32 Å", "from_the_defect_Å": 4.51, "in_the_perfect_film": "O at 1.81, 1.83, 1.86 and 1.91 Å; nearest metal Zn at 2.87 Å", "moved_from_there_Å": 0.68, "s_electrons_gained_in_r²SCAN": 0.12, "in_the_perfect_film_in_r²SCAN": {"C_Q_MHz": 18.8, "η": 0.6}, "C_Q_MHz": {"r²SCAN": -25.5, "LAK": -26.4, "HSE06": -26.7}, "η": {"r²SCAN": 0.49, "LAK": 0.48, "HSE06": 0.48}}], "other_atoms_within_4_Å": {"columns": "the atom (and its neighbours), its distance from the defect in Å, C_Q in MHz in the perfect film in r²SCAN, the same here in r²SCAN, LAK and HSE06, and η here in r²SCAN", "rows": ["O 148 (Ga2Zn, was Ga2Zn2) 1.81 -3.46 -4.35 -4.10 -4.58 0.58", "Zn 57 (4 O) 2.40 16.4 -8.3 -8.4 -8.5 0.60", "O 108 (GaZn2, was GaZn3) 2.42 -3.26 5.53 5.20 5.67 0.58", "Ga 21 (4 O) 2.63 16.4 -12.1 -12.1 -12.8 0.93", "Zn 67 (4 O) 2.85 14.5 22.7 23.2 23.6 0.42", "O 145 (Zn4) 2.92 2.69 -1.62 -1.62 -1.62 0.47", "Ga 10 (5 O) 2.94 -20.2 14.7 14.7 15.2 0.76", "Zn 51 (5 O) 2.95 13.7 -16.7 -17.1 -17.6 0.80", "O 91 (Ga2Zn) 3.20 3.30 2.83 2.72 2.90 0.41", "O 115 (Zn4) 3.25 -3.21 -2.86 -2.68 -2.99 0.39", "O 116 (GaZn3) 3.28 -2.47 -2.54 -2.44 -2.63 0.76", "Zn 56 (4 O) 3.33 37.2 36.7 37.2 37.4 0.76", "Zn 60 (4 O, was 6 O) 3.34 15.8 -14.7 -14.8 -15.0 0.86", "O 88 (Ga2Zn) 3.51 5.05 5.16 4.79 5.33 0.32", "O 114 (Ga2Zn) 3.68 5.74 5.53 5.13 5.72 0.48", "O 155 (Ga2Zn2, was Ga2Zn) 3.68 5.18 3.64 3.45 3.78 0.94", "Ga 5 (4 O) 3.80 15.0 16.3 16.2 16.9 0.55", "Zn 41 (4 O) 3.87 13.5 12.9 13.1 13.2 0.35", "O 87 (Ga2Zn) 4.00 5.93 6.25 5.90 6.40 0.12"]}, "run_times": ["r²SCAN ground state, with core levels and field gradients, in VASP, 2 runs (162 to 163 atoms): 352 to 850 s each on 16 vCPUs (AMD EPYC, Intel Xeon).", "LAK ground state, with core levels and field gradients, in VASP (163 atoms): 711 s on 16 vCPUs (AMD EPYC).", "HSE06 ground state, with core levels and field gradients, in VASP (163 atoms): 3,663 s on 16 vCPUs (AMD EPYC)."]}